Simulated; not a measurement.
{"formula": "FeVF6", "space_group": "R-3", "property": "effective masses", "method": {"name": "r²SCAN+U without spin–orbit coupling or phonons, as the bare bands' conductivity masses, averaged over each edge's carriers at 300 K", "program": "The DFT code and BoltzTraP2 26.3.1"}, "notes": ["A carrier's mass is the harmonic mean over directions.", "The distance to the next band is the least at one k-point, among the states within 0.1 eV of the edge.", "A density-of-states mass is that of one band with both spins which would hold as many carriers.", "The moments are held in their order, which a real crystal may have lost at 300 K. Another order, even of nearly the same energy, can halve or double a heavy mass.", "These masses can depend strongly on the U, and with the same U two codes differed by a quarter in one of our tests. Real carriers in such a crystal may hop as small polarons, which are left out.", "Coordinates of k are in the reciprocal axes of the conventional cell.", "The remaining notes are on the crystal's structure and ground state.", "In our tests on five chlorides and bromides, the gap in r²SCAN with a U was up to 1.5 eV too narrow. We have tested no fluoride, whose gap may be several eV too narrow.", "r²SCAN+U can choose the wrong magnetic order, or give one to a crystal that really has none.", "With a U, an order of the d orbitals can distort a crystal far more than it really does."], "caution": "Some of these results are doubtful; see the notes after them.", "structure": {"cell": {"a": 5.074, "c": 13.466}, "sites": [["Fe", "3a", 0, 0, 0], ["V", "3b", 0, 0, 0.5], ["F", "18f", 0.0014, 0.3843, 0.25]], "relaxed_in": "r²SCAN+U (U = 2.5 eV on Fe and 1 eV on V)", "starting_structure": "a calculated one from the Open Quantum Materials Database"}, "values": {"electron_mass_mₑ": 3.4, "electron_masses_by_direction_mₑ": {"in the ab plane": 3.7, "along c": 3.0}, "electron_density_of_states_mass_mₑ": 2.0, "effective_density_of_conduction_states_at_300_K_per_cm3": 7.2e+19, "conduction_bottom_at": "Γ", "distance_to_the_next_conduction_band_of_its_spin_eV": 0.24, "distance_to_the_conduction_bottom_of_the_other_spin_eV": 1.89, "hole_mass_mₑ": 7.7, "hole_masses_by_direction_mₑ": {"in the ab plane": 8.5, "along c": 6.6}, "hole_density_of_states_mass_mₑ": 15, "effective_density_of_valence_states_at_300_K_per_cm3": 1.5e+21, "valence_top_at": "zone-boundary point k = (0.5, 0, 0.5)", "distance_to_the_next_valence_band_of_its_spin_eV": 0.0, "distance_to_the_valence_top_of_the_other_spin_eV": 2.65}, "ground_state": {"method": "r²SCAN+U", "program": "dft", "energy_above_hull_meV_per_atom": 1, "magnetic_order": "ferrimagnetic"}, "notes_on_the_results": {"notes": ["The gap of these bands, 1.19 eV, is well under HSE06's, 2.52, but HSE06 can overstate the gaps of such compounds, so either may be the nearer.", "The remaining notes are on the crystal's structure and ground state.", "The crystal's relaxation began in space group Fm-3m with 8 atoms in the primitive cell, and didn't keep that symmetry."], "on_the_method": {"known_error": "We have no test on magnets or on bands as narrow as its electrons' and holes', whose masses depend strongly on the functional and the U, and whose real carriers often hop as small polarons."}}, "run_times": {"this_property": ["r²SCAN+U single point with band energies, 5 runs (8 atoms, 448 k-points, spin-polarised): from 14 s (bands at 52 k-points) to 30 s (bands at 307 k-points) on 16 vCPUs, summing to 1.8 min.", "BoltzTraP2, band interpolation and Boltzmann transport (8 atoms, 5 bands, 579 irreducible k-points): 26 s on 4 vCPUs (AMD EPYC).", "Together these used 30 vCPU-minutes."]}}